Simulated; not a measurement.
{"formula": "FeAl", "space_group": "P4/mmm", "property": "dilute substitutional solute", "of": {"solute": "S"}, "method": {"name": "r²SCAN supercell, relaxed in a fixed cell and corrected for its strain", "program": "dft", "known_error": "In pure non-magnetic metals, plain r²SCAN missed 22 measured heats of solution by 0.13 eV on average and up to 0.5, 32 changes of volume by 0.6 Å³ and up to 3.8, with transition metals' the worst, and 18 bindings with a vacancy by 0.07 eV and up to 0.2, and all three heats at saturation were 0.3 to 0.7 eV too high; no compound was checked; no magnet was checked in this functional."}, "notes": ["One atom of S took the place of one of Fe or Al in an antiferromagnetic supercell of 64 atoms that repeats every 10.2 Å, and the atoms were relaxed in the fixed cell. Each of two unlike sites was calculated.", "The remaining notes are on the crystal's structure and ground state.", "A real form can lie above another if it is made at high pressure or temperature. DFT can also misrank two forms, as r²SCAN puts rutile above anatase, and hcp Co above bcc.", "r²SCAN puts the magnetic metals Cr, Fe and Co too low in energy beside many of their compounds, so one that has been made can seem unstable, most of all where that element is among its competing phases.", "r²SCAN can give a metal moments that are too large, or that the real one lacks, and can choose the wrong order."], "values": {"replaces": "Fe", "heat_of_solution_from_its_element_eV": 1.29, "chemical_potential_of_the_replaced_atom_for_that_heat_from_its_element_eV": -0.19, "heat_of_solution_at_saturation_eV": 3.17, "change_of_volume_Å3_per_solute_atom": 5.5}, "structure": {"cell": {"a": 3.052, "c": 2.711}, "sites": [["Fe", "1a", 0, 0, 0], ["Al", "1d", 0.5, 0.5, 0.5]], "relaxed_in": "r²SCAN", "starting_structure": "a measured one from the Crystallography Open Database"}, "ground_state": {"method": "r²SCAN", "program": "dft", "energy_above_hull_meV_per_atom": 45, "magnetic_order": "antiferromagnetic"}, "notes_on_the_results": {"notes": ["Its heat of solution on Fe is 1.29 eV, counted from orthorhombic S₈ (space group Fddd). By these energies the host lies above a mixture of other phases, and so can't grow in equilibrium. The conditions that those would set stand in for its growth, with a chemical potential, counted from the element at 0 K, of −0.19 eV for Fe. The heat would be 1.34 eV on Al. At saturation the heat on Fe is 3.17 eV, with chemical potentials, counted from the elements at 0 K, of −1.88 eV for S and −0.19 eV for Fe, in equilibrium with solid Fe₂Al from Alexandria, solid Fe₃Al₄ (structure by analogy) and solid Al₂S₃ from the Materials Project. That heat depends on how stable solid Fe₂Al and solid Fe₃Al₄ really are, for which only a predicted structure was used. The higher the heat at saturation, the less dissolves. The host lies 45 meV per atom above its competing phases of other formulas, and is taken as level with them for the chemical potentials, which is a convention: setting them by the host and some of those phases could move a heat by many times that much.", "With the S on Fe, relaxing moves the nearest atoms: 8 Al by 0.05 Å outwards; 6 Fe by 0.06 Å outwards on average. The S stays on the site, and as nearest neighbours has 8 Al at 2.59 Å and 6 Fe at 2.75 to 3.12 Å. By the cell's stress and the host's bulk modulus, each atom of S would swell the crystal by 5.5 Å³, or 43% of a mean atom's volume. The S itself has next to no moment. The cell has a net moment of 1.43 μB.", "On Al the S would change the volume by −1.3 Å³, and has 8 Fe at 2.44 Å and 6 Al at 2.79 to 3.16 Å.", "No site between the atoms was calculated. Each cell was relaxed again after the S had been pushed 0.3 Å off its place, so that no symmetry could hold it. That gained no more than 0.02 eV. A lower form may still have been missed. Zero-point motion and the entropy of vibrations are left out.", "The remaining notes are on the crystal's structure and ground state.", "The crystal's relaxation began in space group Pm-3m with 2 atoms in the primitive cell, and didn't keep that symmetry.", "Another structure of this formula, one built by analogy with a form of FeGa, in space group R-3m, lies 34 meV per atom below the crystal."]}, "run_times": {"this_property": ["Choice of a supercell: 3 s on 16 vCPUs (AMD EPYC).", "r²SCAN single point (4 atoms, 3,072 k-points, spin-polarised): 9 s on 4 vCPUs (Intel Xeon 6975P-C).", "r²SCAN single point, 2 runs (4 atoms, 3,072 k-points, spin-polarised): 12 to 13 s each on 4 vCPUs (AMD EPYC).", "r²SCAN single point, 2 runs (64 atoms, 192 k-points, spin-polarised): 89 s to 2.5 min each on 16 vCPUs (AMD EPYC).", "r²SCAN relaxation in a fixed cell, 6 runs (64 atoms, 3×3×3 k-mesh, spin-polarised): from 35 s (4 steps) to 3.2 min (7 steps) on 16 vCPUs (AMD EPYC), summing to 9.7 min.", "Together these used 3.7 vCPU-hours.", "Its runs, timed or not, include those on the perfect crystal, but not any shared ones behind its elements' energies and its competing phases."]}}